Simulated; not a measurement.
{"material": "an amorphous solid of 70.0% TeO₂, 30.0% B₂O₃ by moles", "nominal_atomic_percent": {"B": 16.67, "O": 63.89, "Te": 19.44}, "how_its_cells_were_made": "The learned potential PET-MAD-S 1.6 cooled 6 melts of about 98 atoms (starting temperature 3000 to 4000 K) at 81 to 110 K/ps, with its pressure corrected to DFT's, to 45% of their starting temperature, and then to 300 K in a few ps. VASP, in r²SCAN+rVV10 without spin, then relaxed each glass's atoms and volume at 0 K. Springs kept the hot anions from pairing. So fast a quench leaves more disorder than a real glass has, and the composition may really crystallise or unmix.", "cell": "Number 3 of 6. One cell's values scatter about the glass's.", "atoms_in_the_cell": {"B": 16, "O": 62, "Te": 19}, "structure": {"method": "A learned potential's quench, last relaxed in r²SCAN+rVV10 by our DFT code.", "cubic_cell_side_angstrom": 10.87, "positions_angstrom": {"B": [[1.94, 4.47, 6.52], [2.63, 2.64, 5.04], [1.57, 6.4, 10.08], [3.08, 10.18, 7.91], [3.95, 7.58, 1.44], [5.24, 4.9, 4.5], [0.04, 2.91, 1.06], [5.93, 10.8, 2.77], [9.11, 5.08, 7.8], [4.2, 2.84, 3.38], [5.01, 0.48, 10.05], [1.09, 6.46, 3.88], [8.97, 1.03, 6.7], [4.23, 1.27, 1.41], [3.52, 6.69, 3.83], [9.65, 0.16, 4.42]], "O": [[3.63, 8.11, 4.26], [4.64, 6.12, 4.61], [5.53, 0.93, 8.87], [4.84, 4.03, 3.53], [0.51, 7.18, 9.68], [6.85, 5.81, 2.47], [1.89, 3.29, 3.9], [9.55, 6.02, 6.87], [6.13, 8.83, 5.82], [10.44, 9.94, 4.18], [5.79, 2.77, 7.02], [0.4, 10.67, 6.91], [1.28, 5.45, 0.14], [6.89, 9.5, 8.37], [5.53, 0.89, 1.93], [2.14, 5.42, 7.49], [9.91, 2.24, 0.39], [2.71, 0.62, 8.04], [3.93, 2.55, 2.02], [3.17, 0.28, 1.75], [3.78, 6.6, 2.38], [9.36, 8.79, 6.51], [1.71, 1.57, 5.59], [4.84, 5.14, 8.1], [9.98, 1.96, 6.89], [8.13, 7.09, 4.65], [7.24, 6.31, 10.54], [5.06, 10.06, 3.49], [10.72, 3.68, 2.16], [6.29, 4.78, 5.37], [0.77, 7.74, 3.41], [7.83, 3.9, 0.77], [0.64, 4.23, 6.13], [9.41, 8.4, 0.52], [9.7, 4.96, 9.03], [6.19, 3.53, 9.77], [3.79, 2.07, 4.42], [7.93, 4.43, 7.57], [6.8, 2.05, 4.28], [9.57, 1.09, 3.38], [7.94, 0.98, 7.59], [2.31, 6.07, 4.23], [8.77, 7.58, 8.91], [5.12, 7.63, 0.77], [5.24, 7.49, 8.92], [10.62, 10.27, 9.5], [8.63, 4.34, 4.0], [3.62, 4.12, 10.42], [7.31, 10.7, 2.9], [2.86, 6.68, 9.67], [1.24, 8.38, 5.95], [4.3, 9.8, 7.48], [7.55, 1.09, 0.04], [8.9, 0.32, 5.52], [2.94, 3.63, 6.09], [4.92, 10.02, 10.41], [0.04, 5.58, 3.93], [4.35, 1.39, 10.82], [0.77, 10.04, 1.26], [2.86, 8.44, 1.28], [1.33, 2.76, 0.51], [2.23, 9.16, 8.32]], "Te": [[0.33, 8.93, 7.71], [4.7, 3.29, 8.65], [1.03, 1.56, 7.37], [6.06, 10.76, 7.25], [8.66, 6.02, 3.19], [2.52, 4.19, 1.02], [3.66, 6.64, 7.93], [8.19, 7.41, 6.77], [9.55, 6.56, 10.27], [7.31, 3.33, 6.03], [9.9, 10.18, 0.34], [5.59, 8.32, 4.15], [7.83, 1.72, 2.76], [0.07, 3.62, 4.27], [2.49, 10.08, 0.38], [8.23, 2.6, 10.16], [6.29, 5.1, 0.71], [1.37, 9.3, 4.32], [6.23, 8.5, 10.08]]}}, "density": {"method": "The volume that VASP's r²SCAN+rVV10 gave after the learned potential's quench.", "known_error": "It was 4% from the measured density (root mean square) in 45 oxide glasses and dense films.", "g_per_cm3": 4.64}, "thermal_conductivity": {"method": "Calculated by the harmonic theory of Allen and Feldman, in r²SCAN+rVV10 without spin, by our plane-wave PAW DFT code. That relaxed the cell's atoms again at its volume, to 0.003 eV/Å, and found its force constants by perturbation theory, at 500 eV and Γ. They were interpolated to 4×4×4 wavevectors, with the long-ranged forces of the Born charges. A mode's diffusivity sums its couplings to the others by the heat flux, and we gave that sum's delta function a Gaussian's standard deviation of 1.3 meV, which is four spacings of the lower half of the modes. The modes have Bose–Einstein statistics, and the structure is frozen at every temperature. Anharmonicity, the long free paths of sound waves, any electrons' heat and a film's interfaces are left out.", "known_error": "It usually reads low, and it failed its check on films. For about 55 bulk oxide glasses at room temperature, it gave a median 0.8 of the measured value, and 0.65 to 1.1 for eight in ten. About a quarter of those were measured as diffusivities, which we multiplied by our own heat capacities. For 19 oxide and nitride films the median was 0.8 too, but that range was 0.5 to 1.6, and it predicted the changes between one laboratory's films no better than assuming none. In–Zn and In–Ga–Zn oxides read 0.45 to 0.75, and no oxide of Hf or Zr could be checked. Other temperatures are nearly unchecked, and the cold values can be much lower still, as Si₃N₄'s was at 100 K.", "at_300_k_w_per_m_k": 0.515, "along_x_y_and_z_at_300_k_w_per_m_k": [0.518, 0.537, 0.489], "by_temperature_w_per_m_k": {"100 K": 0.318, "150 K": 0.397, "200 K": 0.449, "250 K": 0.487, "300 K": 0.515, "400 K": 0.555, "500 K": 0.581, "600 K": 0.599}}, "dielectric_response": {"method": "Perturbation theory in r²SCAN+rVV10 by our DFT code, on a shifted 2×2×2 mesh, with the ions' part from the harmonic modes at Γ. One soft mode can dominate that part in a cell.", "known_error": "These weren't themselves checked against measurements. In 356 oxide cells both constants were a median 2% above those of a method in VASP, whose static constant erred by about 25% against measured oxides. That one was 1.6 to 1.8 times too high for five of nine films with much La or Zr, and only 0.4 to 0.6 of the four highest measured constants, those of Nb₂O₅, SrTa₂O₆, LaLuO₃ and a bismuth borate.", "electronic_dielectric_constant": 3.89, "static_dielectric_constant": 13.3, "mean_born_charges_e": {"B": 2.53, "O": -2.0, "Te": 4.41}}, "run_times": ["r²SCAN+rVV10 relaxation, perturbation theory with a field and Allen–Feldman sums in our DFT code (97 atoms): 547 s on 16 vCPUs (AMD EPYC)."]}